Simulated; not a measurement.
{"formula": "LiTlYBr5", "space_group": "C2/c", "property": "relaxed structure and formation energy", "method": {"name": "r²SCAN+rVV10", "program": "our DFT code"}, "notes": ["A learned potential took the relaxation's first steps, and DFT finished it. No distortion of lower symmetry was looked for, except any that an order of spins or orbitals brings, so the crystal may be unstable against one.", "The values with spin–orbit coupling rest on a further run, with no atom moved. All the others leave it out. In our tests on six compounds, our DFT code and VASP differed by 0.01 eV per atom on average in the coupling's effect on the formation energy.", "The hull is built from a list of measured and predicted phases of these elements, in the same method. Most of those were relaxed by a learned potential and then loosely by DFT, which in a few left the potential's cell as it was.", "In our tests the cohesive energies of 22 transition metals missed by 0.4 eV per atom on average, and a compound carries its elements' errors in proportion.", "Without spin–orbit coupling, which lowers free atoms of Tl, Pb, Bi and Po, the cohesive energy is too high.", "A label such as Br1 counts that element's sites, in the structure's order.", "The formation energy is relative to bcc Li, hcp Tl, hcp Y (ferromagnetic in r²SCAN+rVV10, unlike the real metal; the moments lower that metal by about 40 meV per Y atom) and solid Br₂.", "Our list of phases has no other structure of this formula, so none was compared.", "The gap of a halide in r²SCAN+rVV10 is typically 25 to 35% too narrow, by our tests.", "With spin–orbit coupling a gap in r²SCAN+rVV10 is usually too narrow, so it needn't be nearer the real one than the gap without."], "values": {"formation_energy_eV_per_atom": -1.715, "energy_above_hull_meV_per_atom": 44, "cohesive_energy_eV_per_atom": 3.68, "band_gap_eV": 3.99, "gap_is_direct": false, "least_direct_gap_eV": 4.05, "density_g_per_cm3": 4.46, "volume_Å3_per_atom": 32.57, "magnetic_order": "none", "formation_energy_with_spin_orbit_eV_per_atom": -1.69, "band_gap_with_spin_orbit_eV": 3.82, "least_direct_gap_with_spin_orbit_eV": 3.92, "dimensions_of_bonding": 3, "is_polar": false, "nearest_neighbours_Å": {"Li–Br": 2.48, "Y–Br": 2.78, "Tl–Br": 3.24}, "neighbours": {"Li": "4 Br (2 at 2.48 and 2 at 2.56 Å) [LiBr₄ tetrahedron, angles 100 to 118°]", "Tl": "5 Br (2 at 3.24, 2 at 3.32 and 1 at 3.36 Å) [4 more Br at 3.98 to 4.06 Å]", "Y": "6 Br (2 at 2.78, 2 at 2.79 and 2 at 2.80 Å) [YBr₆ octahedron, angles 84 to 96°]", "Br1": "2 Y at 2.79 Å (131° apart) and 1 Tl at 3.36 Å", "Br2": "1 Li at 2.48 Å, 1 Y at 2.78 Å and 1 Tl at 3.24 Å", "Br3": "1 Li at 2.56 Å, 1 Y at 2.80 Å and 1 Tl at 3.32 Å"}, "shortest_distances_of_other_pairs_Å": {"Li–Tl": 3.94}, "lowest_mixture_of_other_formulas": [{"formula": "Tl2YBr5", "space_group": "Pnma", "share_of_atoms": 0.5, "formation_energy_eV_per_atom": -1.586, "structure_is_by_analogy": true}, {"formula": "LiBr", "space_group": "Fm-3m", "share_of_atoms": 0.25, "formation_energy_eV_per_atom": -1.736, "structure_is_from": "the Materials Project"}, {"formula": "YBr3", "space_group": "C2/m", "share_of_atoms": 0.25, "formation_energy_eV_per_atom": -2.13, "structure_is_from": "the Materials Project"}], "energy_above_that_mixture_meV_per_atom": 44}, "structure": {"cell": {"a": 8.885, "b": 12.352, "c": 10.121, "beta": 110.23}, "sites": [["Li", "4e", 0, 0.3149, 0.25], ["Tl", "4e", 0, 0.6335, 0.25], ["Y", "4a", 0, 0, 0], ["Br", "4e", 0, 0.9056, 0.25], ["Br", "8f", 0.1239, 0.1984, 0.1164], ["Br", "8f", 0.1867, 0.428, 0.4525]], "relaxed_in": "r²SCAN+rVV10", "before_relaxation": {"source": "a calculated one from the Alexandria database", "space_group": "C2/c", "cell": {"a": 9.266, "b": 12.707, "c": 10.535, "beta": 113.18}, "sites": [["Li", "4e", 0, 0.3083, 0.25], ["Tl", "4e", 0, 0.6421, 0.25], ["Y", "4a", 0, 0, 0], ["Br", "4e", 0, 0.9171, 0.25], ["Br", "8f", 0.1148, 0.1977, 0.1123], ["Br", "8f", 0.1892, 0.4338, 0.4327]]}}, "notes_on_the_results": {"notes": ["Through its 4 Br, Li shares an edge with 1 Tl, and corners with 2 Tl and 4 Y. Through its 5 Br, Tl shares edges with 1 Li and 2 Y, and corners with 2 Li and 2 Y. Through its 6 Br, Y shares edges with 2 Tl, and corners with 4 Li, 2 Tl and 2 Y (Y–Br–Y 131°).", "No moments survive from a start with parallel spins.", "The band gap is indirect, from Γ to a point near k = (0.31, 0, −0.08). At their nearest, the two edges' k-points lie 0.22 Å⁻¹ apart. The least direct gap lies at Γ. Here k is in the reciprocal axes of the conventional cell."], "on_the_method": {"known_error": "On compounds with a large volume per atom in our tests, it missed measured formation enthalpies by 0.06 eV per atom and volumes by 1.7% on average. Its competing phases and elements may have used any of our builds. Put on one zero, their energies agreed within 0.13 meV per atom in nine of ten, but about one magnetic run in fifty ended in another state."}}, "run_times": {"relaxation_and_ground_state": ["The learned potential PET-MAD, first guess at the structure, which DFT may not use (16 atoms): 19 s on 4 vCPUs (AMD EPYC).", "Our DFT code, r²SCAN+rVV10 single point (16 atoms, 3×3×3 k-mesh, spin-polarised): 10 s on 16 vCPUs (Intel Xeon).", "Our DFT code, r²SCAN+rVV10 single point (16 atoms, 12 k-points): 11 s on 4 vCPUs (Intel Xeon).", "Our DFT code, r²SCAN+rVV10 relaxation, 2 runs (16 atoms): 12 s (84 k-points, 2 steps) and 16 s (3×3×3 k-mesh, 7 steps) on 16 vCPUs (Intel Xeon).", "Our DFT code, r²SCAN+rVV10 single point with band energies, 3 runs (16 atoms, 3×3×3 k-mesh): from 8 s (bands at 15 k-points) to 20 s (bands at 55 k-points) on 16 vCPUs (Intel Xeon), summing to 39 s.", "Our DFT code, r²SCAN+rVV10+SOC single point with band energies, 2 runs (16 atoms, 12 k-points): 16 s (bands at 13 k-points) and 27 s (with a search for the band edges over many further k-points) on 16 vCPUs (Intel Xeon).", "Together these used 34 vCPU-minutes."]}}